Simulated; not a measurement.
{"formula": "ZrAsSe", "space_group": "Immm", "property": "plasma frequency and Fermi velocity", "method": {"name": "r²SCAN", "program": "The DFT code and BoltzTraP2 26.3.1", "known_error": "In our tests on 28 metals, its plasma frequencies missed the measured ones by 13% in the median and were mostly too high, most of all in the magnets Fe and FeSn, at 1.7 and 2.6 times the measured."}, "notes": ["BoltzTraP2 interpolated the bands from 5503 irreducible k-points. The sums over the Fermi surface are at 300 K, without spin–orbit coupling. The plasma frequency is Drude's, unscreened. All electrons are taken to have one mean free path λ, which isn't calculated. Correlations that make electrons heavier are left out."], "caution": "Some of these results are doubtful; see the notes after them.", "structure": {"cell": {"a": 3.685, "b": 5.233, "c": 12.853}, "sites": [["Zr", "4i", 0, 0, 0.3681], ["As", "4g", 0, 0.2377, 0], ["Se", "4j", 0.5, 0, 0.2106]], "relaxed_in": "r²SCAN", "starting_structure": "a calculated one from the Alexandria database"}, "values": {"plasma_frequency_eV": 1.35, "rms_fermi_velocity_1e5_m_per_s": 3.39, "resistivity_times_mean_free_path_1e-16_ohm_m2": 106, "lowest_plasma_frequency_eV": 0.68, "highest_plasma_frequency_eV": 2.05, "resistivity_times_mean_free_path_along_best_axis_1e-16_ohm_m2": 49.5, "resistivity_times_mean_free_path_along_worst_axis_1e-16_ohm_m2": 335}, "ground_state": {"method": "r²SCAN", "program": "dft", "energy_above_hull_meV_per_atom": 0, "magnetic_order": "none"}, "notes_on_the_results": {"notes": ["The plasma frequency is 2.05 eV along a, 0.91 along c and 0.68 along b, with a root mean square of 1.35. On their own k-mesh, these sums have 0.13 states per eV and atom at the Fermi level.", "The resistivity times λ is 49.5 × 10⁻¹⁶ Ω m² along a, 192 along c and 335 along b, with a harmonic mean of 106.", "In this method it has few carriers, whose number rests on a slight overlap of the bands, so these figures are only rough."]}, "run_times": {"this_property": ["r²SCAN single point with band energies (6 atoms, 432 k-points, bands at 112 k-points): 15 s on 4 vCPUs (AMD EPYC).", "r²SCAN single point with band energies, 9 runs (6 atoms, 432 k-points): from 8 s (bands at 308 k-points) to 32 s (bands at 2,751 k-points) on 16 vCPUs (AMD EPYC), summing to 2.1 min.", "BoltzTraP2, band interpolation and Boltzmann transport, 4 runs (6 atoms, 5 bands): from 3 s (112 irreducible k-points) to 17 s (1,874 irreducible k-points) on 4 vCPUs (AMD EPYC), summing to 29 s.", "BoltzTraP2, band interpolation and Boltzmann transport (6 atoms, 5 bands, 5,503 irreducible k-points): 1.7 min on 32 vCPUs (AMD EPYC).", "Together these used 91 vCPU-minutes."]}}